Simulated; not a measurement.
{"formula": "Cr3MnRh4", "space_group": "I4/mmm", "property": "magnetocrystalline anisotropy and orbital moments", "method": {"name": "r²SCAN with spin–orbit coupling, in the projected form, by second variation, summed by tetrahedra", "program": "dft", "known_error": "On 20 ferromagnetic metals in our tests, given their measured structures and orders, it had the measured easy direction for 16 and the anisotropy constant within a factor of two for 10, but another order can reverse its sign. r²SCAN has no unique form for spins that can tilt. On 60 random magnets with small cells, in the DFT code but with smearing, older PAW data and coarser k-meshes, the spin–orbit part in its multicollinear form, which we trust less, differed from the projected form's by a median of 21%, and had the other sign for 6. In the projected form, second variation came within 10% of self-consistent runs for 56 of the 58 of those that had both."}, "notes": ["The anisotropy is for 0 K, and includes the dipolar energy. We haven't tested the orbital moments against measurements.", "The remaining notes are on the crystal's structure and ground state.", "r²SCAN can give a metal moments that are too large, or that the real one lacks, and can choose the wrong order.", "r²SCAN's large moments on Cr made several metals' volumes over 5% too large in our tests."], "structure": {"cell": {"a": 3.867, "c": 14.579}, "sites": [["Cr", "2a", 0, 0, 0], ["Cr", "4e", 0, 0, 0.252], ["Mn", "2b", 0, 0, 0.5], ["Rh", "8g", 0, 0.5, 0.1257]], "relaxed_in": "r²SCAN", "starting_structure": "a calculated one from the Alexandria database"}, "values": {"anisotropy_constant_MJ_per_m3": -1.83, "anisotropy_energy_meV_per_magnetic_atom": -0.31, "easy_plane_at_right_angles_to": "c", "direction_is_clear_of_the_k_point_error": true, "orbital_moments_μB": {"spins along c": {"Cr1": 0.0, "Cr2": -0.001, "Mn": 0.016, "Rh": 0.004}, "spins along a": {"Cr1": 0.007, "Cr2": 0.01, "Mn": 0.018, "Rh": 0.002}}}, "ground_state": {"method": "r²SCAN", "program": "dft", "energy_above_hull_meV_per_atom": 0, "magnetic_order": "antiferromagnetic"}, "notes_on_the_results": {"notes": ["In the calculated order, spins are opposed in all of the Cr1–Mn pairs at 2.73 Å and in all of the Cr2–Cr2 pairs at 2.73 Å. An element's sites are numbered as they come in the structure. The real crystal's pattern can be another.", "Spin–orbit coupling is added to the collinear state by second variation. In r²SCAN the spin moments within atomic spheres are Cr1 ±3.01, Cr2 ±2.86, Mn ±3.71, Rh ±0.05 μB. The magnetic atoms are taken to be those of Cr1, Cr2 and Mn.", "The spins lie in the plane at right angles to c. Along c they cost 0.312 meV per magnetic atom more, so K = −1.83 MJ/m³, to within about 0.05 from the k-points and how they are summed.", "In meV per magnetic atom, the energy along a less that along c is made of −0.366 from spin–orbit coupling in second variation with smearing, −0.014 from removing the smearing and +0.068 from the dipolar fields between the atoms (without a sample's shape). Half the change in each element's spin–orbit energy is Cr +0.052, Mn −0.008, Rh −0.400. That splits what two elements cause together equally between them, and would add up to the first part if second order were exact.", "Orbital moments are means over a site's atoms, projected on orthogonalised (Löwdin) atomic orbitals, in second variation, and positive where parallel to the atom's spin.", "The dipolar part is summed over the spin density of the run without spin–orbit coupling. It leaves out each atom's field on itself, taking an atom to be all the points that lie nearest to it. With touching spheres as the atoms, it would be +0.069 meV per magnetic atom, in place of +0.068.", "In its projected form, r²SCAN sees the spin density only along the direction that is being tested, so a tilt of the spins away from that direction has no exchange field.", "The finest k-mesh has 1,600 points. The directions' energies are summed on it by tetrahedra, which have no smearing but converge more slowly with the k-mesh. The density, the spin and orbital moments and the elements' shares have a Gaussian smearing of 0.1 eV. The PAW data and the cutoff, of 528 eV, are the defaults of the DFT code."]}, "run_times": {"this_property": ["r²SCAN single point (16 atoms, 200 k-points, spin-polarised): 41 s on 8 vCPUs (Intel Xeon).", "NumPy and SciPy, dipolar sum over the spin density: 9 s on 8 vCPUs (Intel Xeon).", "r²SCAN single point with force-theorem magnetic anisotropy, continued from the converged state (16 atoms, 200 k-points, 1,600-point k-mesh for the non-self-consistent bands, spin-polarised): 7.8 min on 8 vCPUs (Intel Xeon).", "Together these used 69 vCPU-minutes."]}}